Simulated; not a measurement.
{"formula": "CoRh2TiO6", "space_group": "R3", "property": "relaxed structure and formation energy", "method": {"name": "r²SCAN+U (U = 2.3 eV on Co and 1.4 eV on Ti)", "program": "dft", "known_error": "On oxides and halides with a U in our tests, it missed measured formation enthalpies by 0.03 eV per atom and volumes by 1% on average. Its competing phases and elements may have used any of our builds. Put on one zero, their energies agreed within 0.13 meV per atom in nine of ten, but about one magnetic run in fifty ended in another state."}, "notes": ["A learned potential took the relaxation's first steps, and DFT finished it. No distortion of lower symmetry was looked for, except any that an order of spins or orbitals brings, so the crystal may be unstable against one.", "The hull is built from a list of measured and predicted phases of these elements, in the same method. Most of those were relaxed by a learned potential and then loosely by DFT, which in a few left the potential's cell as it was.", "The energies of the metals with a U, and of O₂, F₂ and Cl₂, each have a shift that is fitted to measured formation enthalpies.", "A label such as Rh1 counts that element's sites, in the structure's order.", "The formation energy is relative to Co's fitted energy, fcc Rh, Ti's fitted energy and O₂'s fitted energy.", "Our list of phases has no other structure of this formula, so none was compared.", "In our tests on oxides, the gap in r²SCAN with a U missed measured ones by 0.5 eV on average, and was about as often too wide as too narrow.", "r²SCAN+U can choose the wrong magnetic order, or give one to a crystal that really has none."], "caution": "Some of these results are doubtful; see the notes after them.", "structure": {"cell": {"a": 5.098, "c": 13.91}, "sites": [["Co", "3a", 0, 0, 0], ["Rh", "3a", 0, 0, 0.2023], ["Rh", "3a", 0, 0, 0.7016], ["Ti", "3a", 0, 0, 0.5033], ["O", "9b", 0.0015, 0.7025, 0.605], ["O", "9b", 0.007, 0.3223, 0.1105]], "relaxed_in": "r²SCAN+U (U = 2.3 eV on Co and 1.4 eV on Ti)", "before_relaxation": {"source": "a calculated one from the Alexandria database", "space_group": "R3", "cell": {"a": 5.131, "c": 14.151}, "sites": [["Co", "3a", 0, 0, 0], ["Rh", "3a", 0, 0, 0.2005], ["Rh", "3a", 0, 0, 0.6991], ["Ti", "3a", 0, 0, 0.5019], ["O", "9b", 0.0056, 0.7025, 0.6029], ["O", "9b", 0.0082, 0.3247, 0.1083]]}}, "values": {"formation_energy_eV_per_atom": -1.733, "energy_above_hull_meV_per_atom": 33, "band_gap_eV": 1.46, "gap_is_direct": false, "least_direct_gap_eV": 1.6, "density_g_per_cm3": 6.5, "volume_Å3_per_atom": 10.44, "magnetic_order": "ferromagnetic", "kind_of_order_is_decided_in_this_method": false, "net_moment_μB_per_formula_unit": 3.0, "dimensions_of_bonding": 3, "is_polar": true, "nearest_neighbours_Å": {"Ti–O": 1.9, "Co–O": 1.99, "Rh–O": 2.03}, "neighbours": {"Co": "6 O (3 at 1.99 and 3 at 2.24 Å) [CoO₆ octahedron, uneven bonds, angles 78 to 103°]", "Rh1": "6 O (3 at 2.04 and 3 at 2.07 Å) [RhO₆ octahedron, angles 83 to 100°]", "Rh2": "6 O (3 at 2.03 and 3 at 2.05 Å) [RhO₆ octahedron, angles 81 to 96°]", "Ti": "6 O (3 at 1.90 and 3 at 2.08 Å) [TiO₆ octahedron, angles 79 to 102°]", "O1": "1 Co at 1.99 Å, 2 Rh at 2.03 and 2.04 Å and 1 Ti at 2.08 Å", "O2": "1 Ti at 1.90 Å, 2 Rh at 2.05 and 2.07 Å and 1 Co at 2.24 Å"}, "shortest_distances_of_other_pairs_Å": {"Rh–Ti": 2.76, "Co–Rh": 2.81, "Co–Ti": 3.72, "Rh–Rh": 3.74}, "lowest_mixture_of_other_formulas": [{"formula": "CoRh2O4", "space_group": "Fd-3m", "share_of_atoms": 0.7, "formation_energy_eV_per_atom": -1.107, "structure_is_from": "the Materials Project"}, {"formula": "TiO2", "space_group": "I4_1/amd", "share_of_atoms": 0.3, "formation_energy_eV_per_atom": -3.301, "structure_is_from": "the Materials Project"}], "energy_above_that_mixture_meV_per_atom": 33}, "notes_on_the_results": {"notes": ["The lowest orders that were compared lie within 1 meV per magnetic atom of each other, so in this method the crystal would order only below about 10 K, if at all, unless other pairs of spins couple more strongly.", "Through its 6 O, Co shares a face with 1 Rh, edges with 3 Rh, and corners with 3 Rh and 6 Ti. Through its 6 O, Rh1 shares a face with 1 Co, edges with 3 Ti, and corners with 3 Co and 6 Rh (Rh–O–Rh 131 to 133°). Through its 6 O, Rh2 shares a face with 1 Ti, edges with 3 Co, and corners with 6 Rh (Rh–O–Rh 131 to 133°) and 3 Ti. Through its 6 O, Ti shares a face with 1 Rh, edges with 3 Rh, and corners with 6 Co and 3 Rh.", "The TiO₂ in the mixture lies 8 meV per atom below its usual form, which is in space group P4_2/mnm (COD 9001681).", "The magnetic order is undecided, since the lowest states are too close to rank with confidence.", "The gap depends on the order: in r²SCAN+U and on the same k-points, another state, with opposed spins and no net moment, has a gap that is 0.09 eV wider.", "Occupations of the d shells' natural orbitals, out of 1 for each spin, with U = 2.3 eV on Co and 1.4 eV on Ti: Co, majority 1.00, 0.99 × 4 and minority 0.99 × 2, 0.12 × 2, 0.05; Ti, majority 0.29 × 2, 0.18, 0.17 × 2 and minority 0.28 × 2, 0.17, 0.16 × 2.", "The electrons with a U may settle in several states, and this is the lowest that a search found in this cell.", "The band gap runs from the top of the valence bands at a point near k = (0, 0, 1.14) in the majority spin to the bottom of the conduction bands at a point near k = (0.11, 0.32, 0.51) in the other. The least direct gap within one spin lies at a point near k = (0.05, 0.4, 0.82). Here k is in the reciprocal axes of the conventional cell."]}, "run_times": {"relaxation_and_ground_state": ["The learned potential PET-OMat, first guess at the structure, which DFT may not use (10 atoms): 11 s on 4 vCPUs (AMD EPYC).", "r²SCAN+U single point, 10 runs: from 6 s (10 atoms, 98 k-points, light settings) to 20 s (20 atoms, 49 k-points, spin-polarised, light settings) on 4 vCPUs, summing to 2.1 min.", "r²SCAN+U single point, 5 runs (spin-polarised): from 12 s (10 atoms, 432 k-points) to 26 s (20 atoms, 256 k-points) on 16 vCPUs (AMD EPYC), summing to 81 s.", "r²SCAN+U search for the lowest filling of the orbitals, 2 runs (10 atoms, 3×3×3 k-mesh, spin-polarised, light settings): 11 to 29 s each on 4 vCPUs.", "r²SCAN+U relaxation (10 atoms, 98 k-points, spin-polarised, 7 steps): 12 s on 16 vCPUs (AMD EPYC).", "r²SCAN+U single point with band energies, 4 runs (10 atoms, 8×8×8 k-mesh, spin-polarised): from 12 s (bands at 31 k-points) to 17 s (bands at 92 k-points) on 16 vCPUs (AMD EPYC), summing to 55 s.", "Together these used 51 vCPU-minutes."]}}